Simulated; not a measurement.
{"formula": "La6Au2NS", "space_group": "P2_1/c", "property": "magnetic ground state among collinear orders", "method": {"name": "r²SCAN+rVV10", "program": "dft", "known_error": "On metals with no moment on V to Ni or in an f shell in our tests, it told rightly whether a magnet has a net moment or is an antiferromagnet in 4 of 7, gave moments to 7 of 18 that have no magnetic order, and made weak magnets' moments several times too large. Its competing phases and elements may have used any of our builds. Put on one zero, their energies agreed within 0.13 meV per atom in nine of ten, but about one magnetic run in fifty ended in another state."}, "notes": ["The moments are spins alone, and a site's is that within a sphere whose radius is about 0.4 of its atom's shortest bond.", "A label such as La2 counts that element's sites, in the structure's order.", "The values with spin–orbit coupling rest on a further run, with no atom moved and the spins started along c. All the others leave it out.", "The polarisation is averaged over about 0.1 eV."], "caution": "Some of these results are doubtful; see the notes after them.", "values": {"magnetic_order": "ferromagnetic", "kind_of_order_is_decided_in_this_method": false, "net_moment_μB_per_formula_unit": 0.84, "magnetisation_T": 0.035, "site_moments_μB": {"La2": 0.03, "La3": 0.04}, "spin_polarisation_at_fermi_level_percent": 9, "with_spin_orbit": {"net_spin_moment_μB_per_formula_unit": 0.7}, "without_it_on_the_same_k_points": {"net_spin_moment_μB_per_formula_unit": 0.67}, "list_of_orders": [{"order": "parallel spins", "energy_meV_per_magnetic_atom": 0}, {"order": "no moments", "energy_meV_per_magnetic_atom": 3.0}]}, "structure": {"cell": {"a": 6.95, "b": 7.584, "c": 12.473, "beta": 122.55}, "sites": [["La", "4e", 0.1082, 0.2102, 0.4396], ["La", "4e", 0.2438, 0.6737, 0.4409], ["La", "4e", 0.3633, 0.0307, 0.2362], ["Au", "4e", 0.1888, 0.094, 0.7396], ["N", "2a", 0, 0, 0], ["S", "2d", 0.5, 0, 0.5]], "relaxed_in": "r²SCAN+rVV10", "starting_structure": "a calculated one from the Alexandria database"}, "ground_state": {"method": "r²SCAN+rVV10", "program": "dft", "energy_above_hull_meV_per_atom": 36}, "notes_on_the_results": {"notes": ["By their coarse meshes of k-points, the list's energies can be several meV off.", "The magnetic order is undecided, since the lowest states are too close to rank with confidence. One of them has no moments, and the values are for another. The pairs that N or S bridges at over 140° are La–N–La at 5.10 to 5.33 Å (180°); and La–S–La at 5.77 Å (180°) and 5.80 Å (180°). DFT often gives a metal weak moments that the real one lacks, so this one's may not be real.", "No state is clearly lower than this one, of those found from seven collinear starts. The list's distances and energies, per La, are from rougher runs with fewer k-points, on the structure relaxed from parallel spins. With the full k-points, and relaxed only where that promised a gain, the best other state lies 2.5 meV per La higher. Most of the moment lies outside the spheres of the atoms that count as magnetic, so these energies aren't couplings between those atoms' spins. One rougher run, whose opposed spins are slight within the atomic spheres, ended 0.2 meV per La below parallel spins, and isn't counted among the other states."]}}